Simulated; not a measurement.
{"formula": "Sr3LaMn2W2O12", "space_group": "P1", "property": "effective masses", "method": {"name": "r²SCAN+U without spin–orbit coupling or phonons, as the bare bands' conductivity masses, averaged over each edge's carriers at 300 K", "program": "The DFT code and BoltzTraP2 26.3.1"}, "notes": ["A carrier's mass is the harmonic mean over directions.", "The distance to the next band is the least at one k-point, among the states within 0.1 eV of the edge.", "Spin–orbit coupling on its heavy atoms can change the masses markedly.", "The moments are held in their order, which a real crystal may have lost at 300 K. Another order, even of nearly the same energy, can halve or double a heavy mass.", "Values are capped at 50 mₑ. A heavier mass is only rough, and the interpolation's noise can make it far too light.", "These masses can depend strongly on the U, and with the same U two codes differed by a quarter in one of our tests. Real carriers in such a crystal may hop as small polarons, which are left out.", "The remaining notes are on the crystal's structure and ground state.", "The gap in r²SCAN+U may be too narrow, but a U on Mo or W can also open a gap in a crystal that is really a metal.", "The magnetic orders were compared without spin–orbit coupling, which is strong on W, and can change which is lowest.", "r²SCAN+U can choose the wrong magnetic order, or give one to a crystal that really has none."], "caution": "Some of these results are doubtful; see the notes after them.", "values": {"electron_mass_mₑ": 3.2, "electron_masses_by_direction_mₑ": {"along b": 1.6, "along a": 3.2, "along c": "over 50"}, "electron_density_of_states_mass_mₑ": 4.9, "effective_density_of_conduction_states_at_300_K_per_cm3": 2.7e+20, "distance_to_the_next_conduction_band_of_its_spin_eV": 0.03, "hole_mass_mₑ": 8.6, "hole_masses_by_direction_mₑ": {"at 3° from c": 4.0, "at 4° from [1−10]": 11, "along [110]": "over 50"}, "hole_density_of_states_mass_mₑ": 10, "effective_density_of_valence_states_at_300_K_per_cm3": 8.2e+20, "distance_to_the_next_valence_band_of_its_spin_eV": 0.4}, "structure": {"cell": {"a": 5.673, "b": 5.705, "c": 8.063, "alpha": 90.16, "beta": 89.86, "gamma": 90.68}, "sites": [["Sr", "1a", 0, 0, 0], ["Sr", "1a", 0.0194, 0.0764, 0.4974], ["Sr", "1a", 0.5084, 0.5668, 0.4946], ["La", "1a", 0.5083, 0.5009, 0.006], ["Mn", "1a", 0.0082, 0.5382, 0.7461], ["Mn", "1a", 0.5085, 0.0341, 0.2504], ["W", "1a", 0.0109, 0.5376, 0.2497], ["W", "1a", 0.5071, 0.0374, 0.7474], ["O", "1a", 0.0924, 0.5533, 0.0033], ["O", "1a", 0.2006, 0.8121, 0.2829], ["O", "1a", 0.2348, 0.8446, 0.7152], ["O", "1a", 0.2915, 0.3341, 0.2784], ["O", "1a", 0.3196, 0.3123, 0.7162], ["O", "1a", 0.4392, 0.0584, 0.9839], ["O", "1a", 0.5809, 0.0219, 0.5167], ["O", "1a", 0.6951, 0.7625, 0.7918], ["O", "1a", 0.7208, 0.7372, 0.2055], ["O", "1a", 0.7765, 0.2385, 0.7888], ["O", "1a", 0.8055, 0.2738, 0.204], ["O", "1a", 0.9426, 0.5202, 0.4909]], "relaxed_in": "r²SCAN+U (U = 1.7 eV on Mn and 3 eV on W)", "starting_structure": "a calculated one from the Materials Project"}, "ground_state": {"method": "r²SCAN+U", "program": "dft", "energy_above_hull_meV_per_atom": 12, "magnetic_order": "antiferromagnetic"}, "notes_on_the_results": {"notes": ["Electrons: 1.60 mₑ along b, 3.25 along a and 120 along c, with a harmonic mean of 3.19. Their density-of-states mass, with all bands and valleys, is 4.86 mₑ. At the edge's own wavevector, the next band of its spin lies 0.15 eV higher. Among the states within 0.1 eV of the edge, that vertical distance falls to about 0.03 eV.", "Holes: 3.96 mₑ at 3° from c, 11.0 at 4° from [1−10] and 190 along [110], with a harmonic mean of 8.61. Their density-of-states mass, with all bands and valleys, is 10.2 mₑ. At the edge's own wavevector, the next band of its spin lies 0.56 eV lower. Among the states within 0.1 eV of the edge, that vertical distance falls to about 0.40 eV.", "The magnetic cell is twice as large as the crystal's primitive cell. That folds the bands, so the next band can be the same one, brought from another wavevector.", "The remaining notes are on the crystal's structure and ground state.", "The lowest calculated mixture of competing phases rests on the fitted energy of W, with which that metal's compounds are usually off by 0.1 eV for each of its atoms, and seldom by over 0.3. Alloys and other metal-rich compounds of W are left out in r²SCAN+U, and one of them might lower the mixture."], "on_the_method": {"known_error": "We have no test on magnets or on bands as narrow as its electrons' and holes', whose masses depend strongly on the functional and the U, and whose real carriers often hop as small polarons."}}, "run_times": {"this_property": ["r²SCAN+U single point with band energies, 5 runs (40 atoms, 90 k-points, spin-polarised): from 3.6 min (bands at 50 k-points) to 10 min (bands at 260 k-points) on 16 vCPUs (AMD EPYC), summing to 38 min.", "BoltzTraP2, band interpolation and Boltzmann transport (40 atoms, 16 bands, 571 irreducible k-points): 7 s on 4 vCPUs (AMD EPYC).", "Together these used 10 vCPU-hours."]}}